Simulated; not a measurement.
{"formula": "Cs2ThU3O12", "space_group": "R-3m", "property": "effective masses", "method": {"name": "r²SCAN without spin–orbit coupling or phonons, as the bare bands' conductivity masses, averaged over each edge's carriers at 300 K", "program": "The DFT code and BoltzTraP2 26.3.1"}, "notes": ["A carrier's mass is the harmonic mean over directions.", "The distance to the next band is the least at one k-point, among the states within 0.1 eV of the edge.", "A density-of-states mass gives the effective density of states at 300 K, and can lie under the conductivity mass where a band isn't parabolic.", "Values are capped at 50 mₑ. A heavier mass is only rough, and the interpolation's noise can make it far too light.", "In reality an actinide's 5f bands are much changed by spin–orbit coupling and by correlation, which are left out, so the figures for any edge that is made of them are only a rough guide.", "Coordinates of k are in the reciprocal axes of the conventional cell.", "The remaining notes are on the crystal's structure and ground state.", "Where empty 5f levels set the gap, that in r²SCAN can be far narrower than a hybrid functional's, and we haven't tested it against measurement.", "With spin–orbit coupling a gap in r²SCAN is usually too narrow, so it needn't be nearer the real one than the gap without."], "caution": "Some of these results are doubtful; see the notes after them.", "values": {"electron_mass_mₑ": 20, "electron_masses_by_direction_mₑ": {"in the ab plane": 13, "along c": "over 50"}, "electron_density_of_states_mass_mₑ": 14, "effective_density_of_conduction_states_at_300_K_per_cm3": 1.3e+21, "conduction_bottom_at": "zone-boundary point k = (0, 0, 1.5)", "distance_to_the_next_conduction_band_eV": 0.02, "hole_mass_mₑ": 4.6, "hole_masses_by_direction_mₑ": {"in the ab plane": 4.2, "along c": 5.5}, "hole_density_of_states_mass_mₑ": 4.4, "effective_density_of_valence_states_at_300_K_per_cm3": 2.3e+20, "valence_top_at": "zone-boundary point k = (0, 0, 1.5)", "distance_to_the_next_valence_band_eV": 0.0}, "structure": {"cell": {"a": 8.032, "c": 19.448}, "sites": [["Cs", "6c", 0, 0, 0.3817], ["Th", "3a", 0, 0, 0], ["U", "9d", 0.5, 0, 0.5], ["O", "18h", 0.1262, 0.8738, 0.1815], ["O", "18h", 0.1383, 0.8617, 0.9345]], "relaxed_in": "r²SCAN", "starting_structure": "a calculated one from the Alexandria database"}, "ground_state": {"method": "r²SCAN", "program": "dft", "energy_above_hull_meV_per_atom": 30, "magnetic_order": "none"}, "notes_on_the_results": {"notes": ["Electrons, whose edge lies at the zone-boundary point k = (0, 0, 1.5): 13.4 mₑ in the ab plane and 1000 along c, with a harmonic mean of 20.0. Their density-of-states mass, with all bands and valleys, is 14.1 mₑ. At the edge's own wavevector, the next band lies 0.18 eV higher. Among the states within 0.1 eV of the edge, that vertical distance falls to about 0.02 eV."], "on_the_method": {"known_error": "We have no test on bands as narrow as its electrons' and holes', whose masses depend strongly on the functional, and whose real carriers often hop as small polarons."}}, "run_times": {"this_property": ["r²SCAN single point with band energies (18 atoms, 3×3×3 k-mesh, bands at 26 k-points): 15 s on 4 vCPUs (Intel Xeon).", "r²SCAN single point with band energies, 3 runs (18 atoms, 3×3×3 k-mesh): from 12 s (bands at 144 k-points) to 41 s (bands at 320 k-points) on 16 vCPUs, summing to 70 s.", "BoltzTraP2, band interpolation and Boltzmann transport (18 atoms, 10 bands, 142 irreducible k-points): 5 s on 4 vCPUs (AMD EPYC).", "Together these used 20 vCPU-minutes."]}}